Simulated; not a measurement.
{"formula": "ScZr3Sb2", "space_group": "I4mm", "property": "phonon spectrum", "method": {"name": "harmonic phonons by finite displacements in r²SCAN", "program": "The DFT code for the forces and phonopy 4.13 for the interpolation, with our own scripts for the force constants and sums", "known_error": "In our tests on crystals that r²SCAN makes metals without moments, the entropy at 298 K was typically 2% from the measured one and at worst 13% too low (13 crystals), the highest optical frequency at Γ, without any longitudinal shift, typically 4% and at worst 14% (14), and the zone's boundary wasn't tested."}, "notes": ["The force constants are from frozen waves at 4 distinct wavevectors, on a superlattice that is at least 8 Å across. The softest waves were calculated again with more k-points.", "The electrons are smeared by 0.15 eV, which weakens any anomaly that comes from the Fermi surface.", "On a superlattice under 10 Å across the displacements may be off by 5% or more, since it has few of the long waves on which they rest.", "The sums over the modes are given whether or not the crystal survives to each temperature, and leave out anharmonicity, thermal expansion and the electrons' part.", "The k-points can move a metal's low modes far: in our tests a denser mesh raised one by half in one metal, and made a large imaginary one real in another.", "An instability that the Fermi surface causes between the calculated wavevectors could be missed, as could a weak one to a uniform strain.", "The Debye temperature is that of a Debye spectrum with the same mean frequency, and can lie far from the usual one, which rests on the sound waves.", "The dispersion's lines are in the reciprocal axes of the conventional cell, and run from Γ up to the wave that doubles the primitive cell. A point with * is interpolated, which is least sure for the lowest branches, and can make a real mode imaginary. On a superlattice under 10 Å across, a low mode with * can be off by half or more, as one was in our test of HfVGe.", "Wavevectors q are in the reciprocal axes of the conventional cell.", "The values leave out spin–orbit coupling."], "structure": {"cell": {"a": 4.142, "c": 15.956}, "sites": [["Sc", "2a", 0, 0, 0], ["Zr", "2a", 0, 0, 0.3523], ["Zr", "4b", 0, 0.5, 0.1775], ["Sb", "2a", 0, 0, 0.5372], ["Sb", "2a", 0, 0, 0.8166]], "relaxed_in": "r²SCAN", "starting_structure": "a calculated one, made by putting other elements into a structure from the Materials Project or the Crystallography Open Database and relaxing it with the learned potential PET-OMat"}, "values": {"has_imaginary_modes": false, "highest_frequency_cm-1": 250, "optical_frequencies_at_gamma_cm-1": [89, 89, 128, 128, 131, 155, 166, 190, 190, 192, 208, 208, 216, 247, 247], "frequencies_at_zone_boundary_cm-1": {"q = (1/2, 1/2, 0)": [24, 76, 77, 92, 95, 115, 122, 130, 161, 166, 177, 192, 192, 206, 208, 208, 232, 250], "q = (0, 0, 1)": [40, 40, 74, 74, 94, 108, 130, 130, 157, 160, 187, 191, 191, 210, 210, 218, 245, 245], "q = (1/2, 0, 1/2)": [88, 93, 112, 119, 129, 134, 137, 145, 147, 153, 156, 178, 180, 180, 183, 194, 200, 223]}, "dispersion_cm-1": {"(ζ, 0, 0)": {"ζ = 0": [0, 0, 0, 89, 89, 128, 128, 131, 155, 166, 190, 190, 192, 209, 209, 216, 247, 247], "ζ = 1/4*": [55, 56, 83, 102, 106, 111, 131, 142, 155, 165, 176, 189, 190, 195, 205, 219, 220, 222], "ζ = 1/2*": [87, 94, 111, 119, 129, 134, 137, 145, 146, 153, 156, 175, 178, 180, 189, 192, 199, 223], "ζ = 3/4*": [65, 68, 79, 96, 113, 122, 132, 134, 155, 164, 176, 181, 188, 197, 204, 215, 217, 226], "ζ = 1": [40, 40, 74, 74, 94, 108, 130, 130, 157, 160, 187, 191, 191, 210, 210, 218, 245, 245]}, "(ζ, ζ, 0)": {"ζ = 0": [0, 0, 0, 89, 89, 128, 128, 131, 155, 166, 190, 190, 192, 209, 209, 216, 247, 247], "ζ = 1/8*": [15, 41, 71, 87, 105, 116, 123, 145, 156, 165, 182, 190, 190, 202, 207, 217, 227, 241], "ζ = 1/4*": [30, 81, 82, 99, 117, 126, 127, 147, 158, 167, 175, 176, 187, 195, 195, 210, 216, 235], "ζ = 3/8*": [44, 77, 92, 98, 108, 114, 121, 123, 160, 164, 182, 185, 193, 198, 207, 211, 218, 242], "ζ = 1/2": [24, 76, 77, 92, 95, 115, 122, 130, 161, 166, 177, 192, 192, 206, 208, 208, 232, 250]}, "(0, 0, ζ)": {"ζ = 0": [0, 0, 0, 89, 89, 128, 128, 131, 155, 166, 190, 190, 192, 209, 209, 216, 247, 247], "ζ = 1/4*": [13, 13, 27, 87, 87, 128, 128, 131, 155, 164, 190, 190, 192, 209, 209, 217, 247, 247], "ζ = 1/2*": [25, 25, 53, 83, 83, 128, 129, 129, 156, 161, 190, 191, 191, 209, 209, 217, 246, 246], "ζ = 3/4*": [35, 35, 77, 77, 78, 119, 129, 129, 156, 160, 188, 191, 191, 210, 210, 218, 245, 245], "ζ = 1": [40, 40, 74, 74, 94, 108, 130, 130, 157, 160, 187, 191, 191, 210, 210, 218, 245, 245]}}, "density_of_states": {"bin_width_cm-1": 20, "percent_of_modes": [0, 2, 2, 4, 11, 11, 10, 10, 12, 18, 13, 6, 1]}, "mean_frequency_cm-1": 152, "mean_frequency_by_element_cm-1": {"Sc": 185, "Zr": 151, "Sb": 137}, "debye_temperature_of_the_mean_frequency_K": 291, "widest_gap_cm-1": 0, "zero_point_energy_meV_per_atom": 28.2, "vibrational_free_energy_meV_per_atom": {"50 K": 28, "100 K": 24, "200 K": 3, "298 K": -28, "600 K": -168, "1000 K": -413}, "vibrational_entropy_J_per_K_mol_atoms": {"50 K": 3.6, "100 K": 12.1, "200 K": 26.0, "298 K": 35.3, "600 K": 52.2, "1000 K": 64.9}, "isochoric_heat_capacity_J_per_K_mol_atoms": {"50 K": 7.6, "100 K": 16.9, "200 K": 22.4, "298 K": 23.7, "600 K": 24.6, "1000 K": 24.8}, "isochoric_specific_heat_at_298_K_J_per_g_K": 0.253, "mean_on_site_force_constant_N_per_m": {"Sc": 95, "Zr": 137, "Sb": 150}, "rms_displacement_along_one_axis_at_298_K_Å": {"Sc": 0.088, "Zr": 0.091, "Sb": 0.078}, "rms_displacement_along_one_axis_at_0_K_Å": {"Sc": 0.047, "Zr": 0.039, "Sb": 0.035}, "rms_displacement_by_axis_at_298_K_Å": {"Sc": {"c": 0.078, "perpendicular to c": 0.093}, "Zr": {"c": 0.071, "perpendicular to c": 0.099}, "Sb": {"c": 0.069, "perpendicular to c": 0.082}}}, "ground_state": {"method": "r²SCAN", "program": "dft", "energy_above_hull_meV_per_atom": 3, "magnetic_order": "none"}, "notes_on_the_results": {"notes": ["The zone's boundary is listed only where a wave doubles the cell. The softest mode there has 100% of its kinetic energy on Zr, and moves the atoms mostly perpendicular to c. Zr moves furthest.", "The spectrum has no gap wider than 6 cm⁻¹."]}, "run_times": {"this_property": ["r²SCAN single point, 2 runs (6 atoms): 17 s (800 k-points) and 30 s (1,568 k-points) on 4 vCPUs (Intel Xeon).", "r²SCAN single point, 39 runs: from 21 s (6 atoms, 800 k-points) to 3.6 min (12 atoms, 784 k-points) on 16 vCPUs (Intel Xeon), summing to 48 min.", "phonopy, phonon spectrum and thermal properties from given force constants (6 atoms): 1 s on 4 vCPUs (AMD EPYC).", "phonopy, phonon density of states from given force constants (6 atoms): 1 s on 4 vCPUs (AMD EPYC).", "phonopy, phonon dispersion from given force constants (6 atoms): 1 s on 4 vCPUs (AMD EPYC).", "Together these used 13 vCPU-hours."]}}